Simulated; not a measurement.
{"formula": "GaTa(PO4)2(SO4)", "space_group": "Cc", "property": "band gap under pressure", "method": {"name": "r²SCAN, from cells of slightly less and more volume with the shape and atoms relaxed, at 0 K", "program": "dft", "known_error": "In our tests of r²SCAN on nine mostly stiff crystals without moments, the gap's dE/d ln V was on average 1.0 eV from the measured one and its dE/dP 7 meV per GPa, though a soft crystal's error per GPa can be many times that."}, "notes": ["The slopes leave out spin–orbit coupling, which can change them.", "The remaining notes are on the crystal's structure and ground state.", "In a wide-gap oxide of Ti, V, Nb, Ta, Mo or W, the gap in r²SCAN is typically 0 to 15% below the measured edge of absorption, by our tests."], "caution": "Some of these results are doubtful; see the notes after them.", "values": {"gap_slope_with_pressure_meV_per_GPa": null, "gap_slope_with_log_volume_eV": null, "least_direct_gap_slope_with_log_volume_eV": null, "hydrostatic_bulk_modulus_GPa": null}, "structure": {"cell": {"a": 14.775, "b": 8.542, "c": 8.824, "beta": 124.33}, "sites": [["Ga", "4a", -0.0072, 0.2483, -0.0009], ["Ta", "4a", 0.215, 0.2583, 0.6424], ["P", "4a", 0.0943, 0.4707, 0.8118], ["P", "4a", 0.4628, 0.408, 0.8044], ["S", "4a", 0.2521, 0.1069, 0.3246], ["O", "4a", 0.0398, 0.3662, 0.8717], ["O", "4a", 0.0169, 0.4281, 0.1505], ["O", "4a", 0.0699, 0.1697, 0.4669], ["O", "4a", 0.1487, 0.1712, 0.1773], ["O", "4a", 0.1832, 0.4263, 0.4755], ["O", "4a", 0.1653, 0.369, 0.7677], ["O", "4a", 0.2683, 0.1278, 0.5055], ["O", "4a", 0.2526, 0.0671, 0.8027], ["O", "4a", 0.3408, 0.1749, 0.3207], ["O", "4a", 0.3662, 0.3262, 0.8005], ["O", "4a", 0.4633, 0.4199, 0.3367], ["O", "4a", 0.448, 0.3764, 0.6239]], "relaxed_in": "r²SCAN", "starting_structure": "a calculated one from the Materials Project"}, "ground_state": {"method": "r²SCAN", "program": "dft", "energy_above_hull_meV_per_atom": 10, "band_gap_eV": 4.01, "band_gap_with_spin_orbit_eV": 3.95, "magnetic_order": "none"}, "notes_on_the_results": {"notes": ["Under pressure the structure rearranges, with atoms moving by up to 0.14 Å, so the numbers that follow may be far off, and don't count as results. With 2% less and more volume (steps of 0.02 in ln V), and the shape and atoms relaxed, the pressure changes by +1.12 and −1.14 GPa, which is a bulk modulus of 56.3 GPa. Each 1% of volume changes a by 0.17%, b by 0.01% and c by 0.48%, and the angles too. The r²SCAN gap changes by +41 meV when squeezed and by −39 meV when stretched, so dE/d ln V is −2.02 eV and dE/dP is 35.9 meV per GPa. The least direct gap changes by +42 meV when squeezed and by −42 meV when stretched, so its dE/d ln V is −2.10 eV and its dE/dP is 37.4 meV per GPa.", "Its elastic constants didn't settle whether the structure is mechanically stable, and these results are for it with its symmetry kept."]}, "run_times": {"this_property": ["r²SCAN relaxation in a fixed cell, 9 runs (34 atoms, 96 k-points): from 49 s (4 steps) to 2.4 min (7 steps) on 16 vCPUs (AMD EPYC), summing to 13 min.", "r²SCAN single point with band energies, 3 runs (34 atoms): from 18 s to 21 s (both of those: 24 k-points, bands at 32 k-points) on 16 vCPUs (AMD EPYC), summing to 57 s.", "Together these used 3.7 vCPU-hours."]}}